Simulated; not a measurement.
{"formula": "FePd", "space_group": "P4/nmm", "property": "optical response and colour of a metal", "method": {"name": "r²SCAN", "program": "dft", "known_error": "In our tests on 21 metals, its reflectance near 633 nm missed the measured one by 4 percentage points in the median, but by 19 to 28 in copper, TiN and AuAl₂, and in an earlier test by 38 in VN."}, "notes": ["The spectrum is that of independent particles, without local fields or spin–orbit coupling. The free electrons' damping isn't calculated, but taken as 0.1 eV. The transitions between bands are smeared by 0.1 eV, and their lifetimes, which would smooth peaks and dips, are left out.", "A reflectance is a flat surface's at normal incidence, and the colour is that of its mirror reflection in daylight. They and ε are means over polarisations. The film is free-standing and has that mean ε, and the sunlight is AM1.5G. The sphere is far smaller than the wavelength, and a value for a range is a mean over photon energy.", "These are the figures of the magnetic order that is given, and can change much with that order. The plasma energy and colour can be far off if the moments are false.", "The lowest plasmon is taken as the first energy at which ε₁ rises through zero with an ε₂ under 2, or under 5 if that zero is sharp.", "The remaining notes are on the crystal's structure and ground state.", "r²SCAN puts the magnetic metals Cr, Fe and Co too low in energy beside many of their compounds, so one that has been made can seem unstable, most of all where that element is among its competing phases.", "r²SCAN can give a metal moments that are too large, or that the real one lacks, and can choose the wrong order."], "caution": "The crystal's structure or ground state is in some doubt; see the notes after the results.", "values": {"unscreened_plasma_energy_of_free_electrons_eV": 6.13, "least_unscreened_plasma_energy_over_polarisations_eV": 5.36, "polarisation_of_plasmon_and_onset": "across c", "lowest_plasmon_eV": null, "interband_onset_eV": null, "reflectance_percent": {"450 nm": 59, "550 nm": 59, "633 nm": 61, "650 nm": 62}, "permittivity_at_633_nm": {"ε1": -6.7, "ε2": 21}, "interband_ε2": {"0.5 eV": 60, "0.75 eV": 50, "1 eV": 34, "1.25 eV": 22, "1.5 eV": 26, "2 eV": 20, "3 eV": 12, "5 eV": 6.1}, "plasmonic_quality_−ε1/ε2_at_633_nm": 0.32, "colour_CIELAB": {"L*": 82, "a*": 1, "b*": 1, "C*": 1}, "sunlight_absorbed_by_an_opaque_piece_percent": 34, "daylight_through_a_10_nm_film_percent": 22, "width_of_hyperbolic_range_eV": 0.0, "absorption_of_a_small_sphere_in_water_um2_per_um3": {"400 to 700 nm": 16, "700 to 1350 nm": 4.7}, "mean_interband_ε2_from_800_to_2500_nm": 36}, "structure": {"origin_choice": 2, "cell": {"a": 2.861, "c": 6.707}, "sites": [["Fe", "2c", 0.25, 0.25, 0.1132], ["Pd", "2c", 0.25, 0.25, 0.6493]], "relaxed_in": "r²SCAN", "starting_structure": "a calculated one from the Alexandria database"}, "ground_state": {"method": "r²SCAN", "program": "dft", "energy_above_hull_meV_per_atom": 8, "magnetic_order": "ferromagnetic"}, "notes_on_the_results": {"notes": ["The free electrons' plasma energy is 6.13 eV (6.5 across c and 5.4 along c). The plasmon is given for light polarised across c, where the crystal conducts best. That polarisation's ε₁ first rises through zero at 8.81 eV, but with an ε₂ of 2.1 that is too damped to count as a plasmon. With such a loss a zero counts only if its width is under a fifth of its energy, and this one's width is 3.84 eV. That polarisation has no plasmon up to 24 eV.", "For light polarised across c, the ε₂ of the transitions between bands is already over 1 at 0.3 eV, the lowest energy that is looked at, so no onset is given.", "At 633 nm, depending on the polarisation, it reflects 64% across c and 56% along c, a contrast of 8 points.", "The absorption of a small sphere of it in water has no strong, clear peak between 0.5 and 5 eV, but rises to 88 μm² per μm³ by 5 eV. The sphere's plasmon needs ε₁ near −3.5 and a small ε₂.", "The remaining notes are on the crystal's structure and ground state.", "The crystal's relaxation moved far from the starting structure.", "The crystal's relaxation began in space group Pmmn with 4 atoms in the primitive cell, and ended within 0.03 Å of the higher symmetry of space group P4/nmm."]}, "run_times": {"this_property": ["r²SCAN single point with independent-particle optics (4 atoms, 3,888 k-points, 77 bands, k·p interpolation between the k-points, spin-polarised): 3.3 min on 4 vCPUs (AMD EPYC)."]}}